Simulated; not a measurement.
{"formula": "BaIn2Se4", "space_group": "Fddd", "property": "point defect", "of": {"defect": "K on Ba's site", "site": ["Ba", "8b", 0.125, 0.125, 0.625]}, "method": {"name": "DD-RSH-CAM supercell at one k-point, with the atoms held where r²SCAN+rVV10 left them after a search in PBEsol, and corrected for its size", "program": "VASP 6.6.1, with our DFT code for the band gap and the permittivities, and pydefect 0.10.1 for the correction", "known_error": "Four deep acceptors' levels were 0.4 to 1.2 eV deeper than measured."}, "notes": ["The remaining notes are on the crystal's structure and ground state.", "The gap in r²SCAN+rVV10 is typically 20 to 30% too narrow, by our tests."], "caution": "Some of these results are doubtful; see the notes after them.", "values": {"stable_charges": null, "transition_levels": null}, "structure": {"origin_choice": 2, "cell": {"a": 13.639, "b": 22.529, "c": 22.768}, "sites": [["Ba", "8a", 0.125, 0.125, 0.125], ["Ba", "8b", 0.125, 0.125, 0.625], ["Ba", "16g", 0.125, 0.125, 0.3726], ["In", "32h", 0.0868, 0.3043, 0.2498], ["In", "32h", 0.1245, 0.2613, 0.7507], ["Se", "32h", 0.001, 0.25, 0.3372], ["Se", "32h", 0.0014, 0.2504, 0.6633], ["Se", "32h", 0.0043, 0.0927, 0.2488], ["Se", "32h", 0.0166, 0.0853, 0.7512]], "relaxed_in": "r²SCAN+rVV10", "starting_structure": "a calculated one from the Materials Project"}, "ground_state": {"method": "r²SCAN+rVV10", "program": "our DFT code", "energy_above_hull_meV_per_atom": 0, "magnetic_order": "none"}, "notes_on_the_results": {"notes": ["Charges from +1 to −1 were calculated, in a supercell of 56 atoms whose images lie 13.2 Å apart. There, at one mean-value k-point, away from Γ, VASP relaxed ten defect structures with PBEsol, and then, with r²SCAN+rVV10, the best at each charge that the defect held. A relaxation stops, often at its first step in the second functional, once it is predicted to gain under 4 meV more in the first or 8 meV in the second, and that gain is counted. One that runs out of steps may have up to 50 meV left. The size correction (after Kumagai and Oba) uses a static permittivity of 8.0 to 10.6 by axis. Of three sites it is on the one that is lowest at a charge of −1, by 0.01 and 0.04 eV in PBEsol. Its other charges were started only there, and on another site its levels may differ.", "VASP then ran DD-RSH-CAM on two of the defect's structures and on the perfect cell, with the atoms held. Those are the states that were stable in r²SCAN or might become so, and the hybrid hasn't tested any other charge. The valence-band top is the perfect cell's highest level, moved by r²SCAN's step from its k-point to the true top, and the gap of 3.2 eV is DD-RSH-CAM's by our DFT code. DD-RSH-CAM's share of exact exchange falls from 100% at short range to 17% at long range, which is the inverse of the crystal's electronic permittivity, and is half way between at 0.4 Å.", "Its levels in DD-RSH-CAM aren't settled, since at a charge of 0 a carrier has a wide orbital, which in so small a cell gains up to 0.3 eV too much by exchange with itself.", "Counting from the valence-band top, the study from r²SCAN+rVV10's energies, in HSE06's gap of 2.7 eV, has (0/−1) at 0.42 eV. That puts (0/−1) 2.25 eV below HSE06's conduction-band bottom. That study's energy at a charge of 0 isn't plain r²SCAN's, whose self-interaction tends to spread a carrier. The trapped hole's energy is taken from its orbital, as calculated in the same structure without that carrier.", "These further numbers aren't settled. By DD-RSH-CAM's own states, at 0 and −1, (0/−1) lies 0.44 eV above the valence-band top. The energy of so spread a hole depends on the cell. At its one k-point, the perfect crystal's highest filled level lies 0.09 eV below the valence-band top, and the hole gains up to 0.26 eV by exchange with itself."]}, "run_times": {"this_property": ["Our DFT code, r²SCAN DFPT permittivity and Born charges with their ground state (56 atoms, 2×2×2 k-mesh, further k-points of its own for the field's response): 6.3 min on 16 vCPUs (AMD EPYC).", "Our DFT code, RPA@r²SCAN dielectric matrix at one q-point with its ground state (56 atoms, 1 k-point, 7,296 empty bands, 100 eV screening cutoff): 57 min on 16 vCPUs (AMD EPYC).", "Our DFT code, DD-RSH-CAM single point (56 atoms, 3 k-points): 8.5 min on 32 vCPUs (AMD EPYC).", "Our DFT code, r²SCAN single point, 2 runs (56 atoms): 13 s (9 k-points) and 30 s (3×3×3 k-mesh) on 16 vCPUs (AMD EPYC).", "Our DFT code, r²SCAN single point with band energies, 3 runs (56 atoms): from 22 s (9 k-points, bands at 4 k-points) to 35 s (3×3×3 k-mesh, bands at 4 k-points) on 16 vCPUs (AMD EPYC), summing to 90 s.", "Our DFT code, HSE06 single point (56 atoms, 3 k-points): 6.6 min on 32 vCPUs (AMD EPYC).", "Our DFT code, r²SCAN DFPT Γ-point phonons, permittivity and Born charges with their ground state (56 atoms, 2×2×2 k-mesh, further k-points of its own for the field's response): 9.4 min on 16 vCPUs (AMD EPYC).", "pydefect, finite-size charge corrections, 16 runs: 1 to 2 s each on 4 vCPUs (AMD EPYC), summing to 30 s.", "Its runs, timed or not, include those on the perfect crystal, and the semilocal search for the defect's structures."]}}